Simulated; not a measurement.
{"formula": "Sc4S3", "space_group": "Cmmm", "property": "electric field gradients and quadrupole couplings", "method": {"name": "r²SCAN", "program": "dft", "known_error": "In our tests on 74 crystals, 83 quadrupole couplings of various elements lay typically 10% from the measured ones, and within 25% four times in five, though small ones can be far off."}, "notes": ["The gradients are for atoms at rest. Vzz is the tensor's principal value of largest size. A coupling is the size of eQVzz/h, for the isotope's tabulated quadrupole moment Q (Stone, IAEA, INDC(NDS)-0833, 2021). A site's number counts its element's sites in the structure's order."], "caution": "Some of these results are doubtful; see the notes after them.", "values": {"sites": {"Sc1": {"Vzz_1e21_V_per_m2": -1.23, "asymmetry": 0.31, "Vzz_axis": "along b (towards a neighbouring S)", "isotope": "45Sc", "quadrupole_coupling_size_MHz": 6.57, "highest_NQR_line_MHz": 1.39}, "Sc2": {"Vzz_1e21_V_per_m2": -0.09, "asymmetry": 0.22, "Vzz_axis": "along c", "isotope": "45Sc", "quadrupole_coupling_size_MHz": 0.462, "highest_NQR_line_MHz": 0.099}, "S1": {"Vzz_1e21_V_per_m2": 0.4, "asymmetry": 0.44, "isotope": "33S", "quadrupole_coupling_size_MHz": 0.68, "highest_NQR_line_MHz": 0.351}, "S2": {"Vzz_1e21_V_per_m2": -0.86, "asymmetry": 0.56, "isotope": "33S", "quadrupole_coupling_size_MHz": 1.45, "highest_NQR_line_MHz": 0.759}}}, "structure": {"cell": {"a": 7.232, "b": 10.189, "c": 3.638}, "sites": [["Sc", "4g", 0.2498, 0, 0], ["Sc", "4j", 0, 0.2501, 0.5], ["S", "2c", 0.5, 0, 0.5], ["S", "4e", 0.25, 0.25, 0]], "relaxed_in": "r²SCAN", "starting_structure": "a calculated one from the Alexandria database"}, "ground_state": {"method": "r²SCAN", "program": "dft", "energy_above_hull_meV_per_atom": 10, "magnetic_order": "none"}, "notes_on_the_results": {"notes": ["At Sc2, a coarser mesh of k-points changes the gradient by 24%.", "At S1 and S2, a coarser mesh of k-points may change the gradient by up to a quarter, or by 0.04 × 10²¹ V/m² where it is small."]}, "run_times": {"this_property": ["r²SCAN single point with electric field gradients, 2 runs (7 atoms): 8 s (1,400 k-points) and 12 s (2,816 k-points) on 16 vCPUs (AMD EPYC)."]}}